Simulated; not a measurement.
{"formula": "Ag4Au4Ga", "space_group": "I4/mmm", "property": "Mössbauer parameters", "of": {"nucleus": "197Au"}, "method": {"name": "r²SCAN", "program": "dft", "known_error": "Those of linear gold(I) were 11 to 38% too small, and those of square-planar gold(III) up to 1.9 mm/s off, most of all where the measured one is near zero."}, "notes": ["Spin–orbit coupling is left out, which can move the gradients at and beside Au. In our tests it moved some heavy elements' by next to nothing, and Bi's in Bi₂Se₃ by over half."], "structure": {"cell": {"a": 8.594, "c": 4.192}, "sites": [["Ag", "8h", 0.3352, 0.3352, 0], ["Au", "8i", 0.3275, 0, 0], ["Ga", "2a", 0, 0, 0]], "relaxed_in": "r²SCAN", "starting_structure": "a calculated one from the Alexandria database"}, "values": {"sites": {"Au": {"isomer_shift_mm_per_s": null, "quadrupole_splitting_mm_per_s": -0.33, "Vzz_1e21_V_per_m2": -2.9, "asymmetry": 0.66, "Vzz_axis": "along c"}}}, "ground_state": {"method": "r²SCAN", "program": "dft", "energy_above_hull_meV_per_atom": 48, "magnetic_order": "none"}, "notes_on_the_results": {"notes": ["The parameters are for atoms at rest. Velocities are for the γ ray of 77.3 keV. The splitting has the sign of eQVzz, for the ground level's tabulated quadrupole moment Q of +547 mb (Stone, IAEA, INDC(NDS)-0833, 2021).", "At Au the isomer shift comes out as +0.62 mm/s.", "By Löwdin's projections in the DFT code, Au's d orbitals hold 9.77 electrons, and dxy + dx²−y² − (dxz + dyz)/2 − dz² is −0.01, with z along the axis of Vzz. These counts move charge from anions to cations, so they compare only between sites with like neighbours, and to about 0.03 electron. A positive imbalance makes Vzz more positive, but uneven p orbitals, which aren't counted, often outweigh it.", "The isomer shift is against a source in Pt, from the density at the nucleus by a straight line that is fitted to the measured shifts of 12 sites. It misses those by nearly a fifth of their range, so the shift isn't given as a value."]}, "run_times": {"this_property": ["r²SCAN single point with electric field gradients (9 atoms, 2,560 k-points): 2.9 min on 4 vCPUs (Intel Xeon).", "r²SCAN single point with electric field gradients on a coarser k-mesh as a check (9 atoms, 1,215 k-points): 20 s on 4 vCPUs (Intel Xeon).", "r²SCAN single point (9 atoms, 648 k-points): 27 s on 4 vCPUs (AMD EPYC).", "Together these used 15 vCPU-minutes."]}}